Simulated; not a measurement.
{"formula": "CaIn2Te4", "space_group": "I422", "property": "lattice thermal conductivity", "of": {"temperature_K": 600}, "method": {"name": "the phonons' Boltzmann equation with three-phonon, four-phonon and isotope scattering, and wave-like tunnelling between branches, on forces from r²SCAN+rVV10", "program": "The DFT code, phono3py 4.13 and FourPhonon 1.3, with our own scripts for the force constants", "known_error": "In our tests near 300 K, some in PBEsol, crystals that were too anharmonic for this method or had imaginary modes came out at 0.3 to 4 times the measured value."}, "notes": ["The crystal is taken as perfectly ordered, and any mixing of its elements on one kind of site, as in a solid solution, would usually lower the conductivity, and greatly if their masses differ widely.", "Wavevectors q are in the reciprocal axes of the conventional cell.", "The values leave out spin–orbit coupling.", "The remaining notes are on the crystal's structure and ground state.", "Without spin–orbit coupling, a narrow gap in r²SCAN+rVV10 of a compound of Sb, Te, Hg or Tl can be too wide as well as too narrow.", "With spin–orbit coupling a gap in r²SCAN+rVV10 is usually too narrow, so it needn't be nearer the real one than the gap without."], "caution": "Some of these results are doubtful; see the notes after them.", "values": {"conductivity_W_per_m_K": null}, "structure": {"cell": {"a": 8.174, "c": 7.059}, "sites": [["Ca", "2a", 0, 0, 0], ["In", "4c", 0, 0.5, 0], ["Te", "8j", 0.3109, 0.8109, 0.25]], "relaxed_in": "r²SCAN+rVV10", "starting_structure": "a calculated one from the Materials Project"}, "ground_state": {"method": "r²SCAN+rVV10", "program": "dft", "energy_above_hull_meV_per_atom": 65, "magnetic_order": "none"}, "notes_on_the_results": {"notes": ["The conductivity isn't settled, since at 600 K the calculated widths of its phonons are on average 20.4% of their frequencies, counting none as over 100%, and we trust this perturbation theory only up to 8%. Without four-phonon scattering, whose calculated rates are unsure once they are so high, the mean width would be 11.4%. The fitted force constants give no imaginary phonon.", "The solution itself came to 0.34 W/(m K), as a mean over directions. That and the figures below may be far off, and count as no values. In our tests, crystals that were too anharmonic mostly came out at 0.4 to 0.9 times their measured conductivities, but CuI at 4 times. The force constants were fitted to the forces in 148 randomly displaced supercells, with Born charges found by perturbation theory with r²SCAN.", "By direction, the solution came to 0.24 W/(m K) in the plane of a and b, and 0.55 along c.", "The heat capacity is 1.22 MJ/(m³ K). In displacements as large as classical thermal motion's, the cubic forces are 29% of the harmonic ones. The strongest bonds set that figure, which says little of a loosely held atom. Over all the modes, most of which carry little heat, the phonons' widths are on average 20.4% of their frequencies, and would be 11.4% without four-phonon scattering. Four-phonon collisions make 29% of the scattering of those that carry the heat.", "Half of the heat is carried by phonons below 33 cm⁻¹, and nine tenths below 164, in a spectrum that reaches 200. Half is carried by free paths of over 2.2 nm, in modes that hold 2.1% of the heat capacity. Half is carried by phonons that are faster than 1.6 km/s, and half by those that live longer than 1.6 ps. These medians follow whichever modes still carry the heat, so more scattering can raise them. Those figures are of the mean over directions. In the worst one, half of the heat is carried by modes that hold 0.64% of the heat capacity, and the carriers' velocities have a median component that way of 1.1 km/s, and their lifetimes a median of 2.0 ps. In the best, those are 2.2%, 1.3 km/s and 1.1 ps.", "By frequency, in steps of 20 cm⁻¹ from zero, the shares of the heat are 27, 31, 10, 6, 4, 1, 3, 5 and 9%, with 3% above 180. By branch, counted from the lowest at each wavevector, the first 6 carry 16, 25, 20, 3, 4 and 1%, and the other 15 together 32%.", "These are the 8 modes with the largest shares of the heat on this mesh of 1,782 wavevectors, each with its number of equivalent wavevectors, its frequency, speed and lifetime, and their joint share: branch 3 at q = (1/9, 0, 1/11), ×8, 19 cm⁻¹, 3.2 km/s, 5.0 ps, 3.0%; branch 2 at q = (1/9, 1/9, 1/11), ×8, 15 cm⁻¹, 1.9 km/s, 13 ps, 2.5%; branch 3 at q = (0, 0, 1/11), ×2, 16 cm⁻¹, 3.7 km/s, 11 ps, 2.4%; branch 3 at q = (1/9, 0, 2/11), ×8, 33 cm⁻¹, 3.3 km/s, 3.9 ps, 1.9%; branch 2 at q = (1/9, 0, 0), ×4, 8 cm⁻¹, 1.7 km/s, 17 ps, 1.7%; branch 2 at q = (1/9, 0, 1/11), ×8, 11 cm⁻¹, 1.7 km/s, 9.8 ps, 1.7%; branch 2 at q = (2/9, 1/9, 1/11), ×16, 20 cm⁻¹, 1.8 km/s, 6.3 ps, 1.6%; branch 3 at q = (1/9, 1/9, 1/11), ×8, 23 cm⁻¹, 2.9 km/s, 3.2 ps, 1.4%. The modes nearest Γ also stand for the longer waves that the mesh misses, so their shares, and those of the lowest frequencies, depend on the mesh. The four-phonon rates are sampled at random, so the lifetime and share of a mode that is scattered mostly that way can be far off.", "It would be 33% higher without four-phonon scattering, the same with one isotope of each element, and the same by relaxation times, which treat every collision as resisting the flow. Tunnelling between modes gives 36% of it, or 0.12 W/(m K), which is left out of the shares of the heat above. Our own correction for the longest sound waves, which phono3py's mesh samples poorly, gives 5% of the conductivity. In grains of 100 nm, whose walls scatter every phonon, it is 0.33 W/(m K), or 97% as much. That includes 0.12 W/(m K) of tunnelling, which was calculated again with the walls' scattering added to the modes' widths. Of the heat in those grains, tunnelling aside, half is carried below 34 cm⁻¹ and nine tenths below 165, and the lowest three branches carry 58%. With tunnelling, the conductivity within such a grain is 0.23 W/(m K) along a, 0.23 along b and 0.52 along c. Tunnelling isn't calculated again for the mean values without four-phonon scattering and with one isotope of each element, but is held at 0.12 W/(m K).", "By the fitted force constants, the lowest optical mode at Γ is 38 cm⁻¹, moving the atoms mostly along c, with 86% of its kinetic energy on Ca and 12% on Te; and the lowest mode of the waves that double the cell, at q = (1/2, 1/2, 0), is 26 cm⁻¹, moving the atoms mostly perpendicular to c, with 62% of its kinetic energy on Te and 35% on In. Under 40 cm⁻¹ the fit can be off by tens of cm⁻¹, and can hide a weak instability. A mode can be low because its atoms are heavy, so these shares needn't show which atom is held most loosely.", "At 600 K its phonons are strongly damped. Heat then also shifts their frequencies, which is left out, and can change the value by a third or more.", "A separate calculation of its harmonic spectrum, by frozen waves, found no imaginary mode at its own wavevectors.", "The remaining notes are on the crystal's structure and ground state.", "Another structure of this formula, one built by analogy with a form of SrIn₂Te₄, in space group Cccm, lies 31 meV per atom below the crystal."]}, "run_times": {"this_property": ["Drawing of randomly displaced supercells: 1 s on 4 vCPUs (Intel Xeon).", "r²SCAN+rVV10 single point, 110 runs: from 7 s (28 atoms, 9 k-points) to 28 s (35 atoms, 9 k-points) on 16 vCPUs (Intel Xeon), summing to 26 min.", "r²SCAN+rVV10 single point, 42 runs: from 26 s (21 atoms, 9 k-points) to 36 s (21 atoms, 12 k-points) on 4 vCPUs (Intel Xeon), summing to 22 min.", "r²SCAN DFPT permittivity and Born charges with their ground state (7 atoms, 5×5×5 k-mesh, 8×8×8 k-mesh for the density and further k-points of its own for the field's response): 82 s on 16 vCPUs (Intel Xeon).", "phono3py and FourPhonon, phonon Boltzmann transport with three-phonon scattering and randomly sampled four-phonon processes, after a fit of force constants to given forces (7 atoms, 1,782 three-phonon q-points): 3.6 min on 16 vCPUs (AMD EPYC).", "Together these used 9.6 vCPU-hours."]}}